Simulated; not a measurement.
{"material": "amorphous SiO₂/largely crystalline HfO₂ with an oxide layer of 75% Gd and 25% Li", "family": "dipole layers between amorphous silica and largely crystalline hafnia", "design": {"dopant": "Gd", "codopant": "Li", "share": 25}, "added_cations_1e14_per_cm2": {"Gd": 5.44, "Li": 1.81}, "method": "Learned potentials made this structure. NEP89 quenched the two films, and PET-MAD relaxed them, and then, with every mass set to 25 u, melted the middle of the stack at 5000 K, held it at 3200 K for 4.5 ps, cooled it to 1400 K in 9 ps and then to 100 K, and relaxed it. r²SCAN in VASP at 420 eV (PAW, Γ point, dipole correction) then relaxed it for up to 12 steps, towards 0.12 eV/Å. Atoms tagged 0 stayed where the potentials put them, and those tagged 2 moved as one body. A threshold shift is the vacuum step of a blank, which is the same stack with a layer of HfO₂, less this stack's. The learned potential is poor for open 4f shells, so it melted Y in place of Gd, and only the DFT relaxation tells the two apart. There Gd is trivalent, with its 4f electrons held in the core, so their levels are left out of the gap. Our DFT code has no PAW file of Eu, Gd or Yb with 4f in the core, so VASP calculated these cells. The undoped ones are our DFT code's.", "check_against_measurements": "This method missed its check: for six elements, differences between mean shifts were 0.32 V off, where 0.25 was allowed and predicting no change gives 0.44. That supports a large change's direction, and not its size. The other quantities are unchecked. Measured with Gd alone, in other stacks: about −0.35 V from a cap of unknown dose, though +0.11 V without the gate's silicon overlayer (Caraveo-Frescas et al., Applied Physics Letters, 2012). No measured shift was compared for Li.", "limits": "There is no silicon channel, gate metal or fixed charge, and the layer was put at the interface by hand. The potentials have no explicit long-range electrostatics. PET-MAD's energies favour large dipoles more than r²SCAN's do, so it probably exaggerates differences between layers. The slab's free faces can set its gap. The melt's height is fixed by an assumed volume for each oxide, which the added thickness mostly repeats.", "note": "This is one small glass. Its step scatters from glass to glass by 0.6 to 1.2 V, depending on the layer, so only the mean of many is a prediction. A state's shares are of its weight inside VASP's PAW spheres, and another division would give other shares.", "zero_of_the_shifts": "The blank only adds HfO₂ to HfO₂, which should shift nothing, yet its vacuum step lies 0.26 ± 0.05 V from that of the stack with no layer, for an unknown cause. So the zero of these shifts is unsure by about that much, and those from the blank were mostly more negative than the measured ones.", "threshold_shift_of_all_cells_V": {"mean": -0.629, "standard_error": 0.085, "cells": 126, "mean_from_the_stack_with_no_layer": -0.366}, "r2SCAN": {"vacuum_step_hafnia_less_silica_eV": -0.469, "slab_gap_eV": 3.813, "highest_filled_state_shares": {"O": 0.9, "Si": 0.0, "Hf": 0.06, "Gd": 0.04, "Li": 0.0}, "lowest_empty_state_shares": {"O": 0.15, "Si": 0.0, "Hf": 0.8, "Gd": 0.06, "Li": 0.0}, "threshold_shift_V": -1.208, "largest_force_left_eV_per_angstrom": 0.206, "dopants": {"Gd": {"effective_coordination_number": 4.95, "oxygen_bond_angstrom": 2.289, "share_of_its_oxygens_on_Si": 0.25, "share_of_its_oxygens_on_Hf": 0.83}, "Li": {"effective_coordination_number": 2.85, "oxygen_bond_angstrom": 1.948, "share_of_its_oxygens_on_Si": 0.83, "share_of_its_oxygens_on_Hf": 0.33}}, "Si_O_Si_bridges": 44, "oxygens_on_one_Si": 8, "O_O_bonds": 0}, "structure_from_the_learned_potentials": {"cell_angstrom": [10.5, 10.5, 29.0], "elements": "O O O O Si O O Si Si Si O O Si O O O O Si Si O O O O O Si Si O Si O O O O O Si Si Si O Si Si Si Si O O O O O O Si O O O O O O O O O O Si Si Si O O Si O O Si O O O Si O O O Hf O O Hf O O O Hf O O Hf O Hf Hf O O O O Hf Hf Hf O O O Hf Hf O O O O O O O Hf Hf Hf Hf O O Hf Hf O O O O Hf O O Hf Hf O Hf O Hf O O O Hf O O O O O O Hf O O O O O O O Gd O Gd O O O Gd Gd O O Gd O Gd O Li Li", "tags": "010010111110011101101110100110101000000001110010011010100001000001101110212112121222212221121112211222222211111112221111121121121212121222221211111111111111111111", "positions_angstrom": [[6.782, 2.084, 7.639], [5.662, 10.216, 12.202], [2.41, 1.189, 8.436], [6.141, 0.869, 5.399], [0.761, 5.855, 12.56], [6.708, 7.78, 6.667], [0.702, 9.154, 12.55], [10.406, 2.02, 11.06], [10.321, 4.993, 9.924], [9.809, 8.362, 12.329], [3.453, 3.669, 13.17], [4.824, 8.987, 5.52], [7.979, 6.825, 7.085], [5.339, 2.362, 12.049], [4.738, 6.248, 9.838], [0.916, 5.712, 10.913], [10.348, 5.186, 8.321], [2.379, 0.493, 9.897], [8.42, 7.17, 10.009], [9.706, 1.882, 8.041], [1.324, 1.273, 10.862], [9.399, 8.236, 10.737], [8.888, 5.641, 10.302], [5.014, 4.557, 7.836], [5.192, 0.953, 11.281], [10.426, 5.354, 6.705], [1.465, 5.712, 6.253], [10.411, 3.051, 13.867], [2.074, 9.43, 9.528], [2.702, 5.34, 8.531], [10.366, 3.422, 10.305], [10.083, 3.88, 6.149], [9.892, 2.091, 12.594], [9.359, 0.531, 8.876], [7.016, 2.098, 6.026], [4.957, 0.007, 6.127], [5.346, 5.989, 5.577], [6.513, 0.741, 8.496], [1.21, 9.049, 8.159], [5.143, 7.518, 6.187], [9.977, 2.309, 6.495], [6.956, 7.184, 10.707], [5.953, 8.846, 14.405], [4.862, 7.67, 12.118], [9.336, 6.486, 6.21], [7.905, 10.429, 8.514], [3.722, 0.585, 10.751], [2.366, 6.455, 7.404], [0.948, 1.643, 6.16], [8.552, 9.097, 13.032], [6.164, 1.08, 10.008], [7.331, 5.355, 7.275], [3.528, 9.259, 13.64], [8.602, 1.874, 5.686], [3.965, 3.824, 10.372], [1.222, 7.476, 7.949], [6.362, 3.542, 5.626], [3.753, 7.246, 7.05], [2.174, 0.802, 6.84], [5.562, 6.523, 11.205], [5.979, 4.816, 6.556], [10.334, 9.829, 8.434], [5.356, 10.391, 7.725], [4.13, 4.898, 9.152], [1.809, 9.721, 6.812], [2.03, 6.483, 13.299], [4.518, 3.785, 11.966], [3.577, 0.885, 6.019], [9.319, 0.961, 10.44], [5.525, 5.098, 12.022], [5.022, 8.981, 13.08], [8.545, 7.534, 8.405], [7.706, 5.704, 21.774], [7.718, 1.971, 17.673], [2.454, 6.823, 22.071], [10.487, 9.592, 18.353], [2.042, 9.548, 19.64], [9.456, 1.571, 22.072], [10.002, 4.386, 18.1], [7.704, 8.23, 21.582], [4.664, 6.161, 15.408], [4.204, 4.239, 23.171], [4.196, 2.983, 21.588], [5.954, 8.196, 23.534], [2.454, 1.574, 22.072], [7.725, 0.885, 14.092], [5.956, 6.822, 22.066], [4.203, 9.488, 23.169], [2.457, 5.389, 23.601], [9.348, 7.268, 19.89], [6.368, 0.198, 16.231], [0.701, 8.229, 21.585], [7.452, 8.1, 19.54], [3.097, 2.896, 15.065], [4.138, 2.724, 19.223], [5.957, 5.387, 23.595], [0.702, 2.98, 21.59], [7.238, 4.66, 16.638], [6.601, 0.396, 18.278], [5.955, 1.572, 22.071], [9.455, 2.944, 23.543], [2.452, 8.196, 23.54], [5.954, 0.136, 23.598], [2.455, 0.138, 23.599], [4.204, 0.457, 21.779], [7.704, 2.98, 21.587], [9.908, 10.134, 15.307], [0.754, 7.909, 19.409], [5.192, 4.725, 16.616], [1.591, 4.065, 17.839], [4.06, 9.458, 19.628], [2.626, 1.513, 19.983], [5.21, 3.219, 15.297], [0.704, 9.485, 23.17], [7.705, 9.484, 23.168], [9.455, 0.134, 23.599], [1.828, 8.764, 15.749], [4.231, 8.022, 18.357], [6.007, 6.777, 19.919], [7.881, 9.622, 14.866], [6.135, 9.618, 19.908], [7.705, 0.455, 21.781], [10.439, 8.672, 16.562], [4.061, 6.039, 19.239], [9.454, 8.193, 23.537], [0.809, 0.816, 19.258], [3.556, 3.084, 17.221], [7.706, 4.238, 23.168], [8.948, 7.58, 15.818], [9.453, 5.387, 23.597], [4.498, 0.293, 18.123], [0.705, 4.236, 23.174], [1.093, 2.121, 17.864], [5.953, 2.947, 23.539], [2.368, 6.86, 20.01], [0.705, 0.453, 21.78], [0.706, 5.702, 21.781], [2.453, 2.947, 23.544], [9.456, 6.821, 22.068], [4.196, 8.232, 21.585], [2.776, 4.249, 19.512], [4.204, 5.706, 21.78], [7.755, 9.217, 17.951], [1.17, 2.172, 14.393], [5.323, 4.426, 18.751], [3.282, 0.932, 15.196], [7.26, 2.383, 15.532], [0.38, 4.404, 13.138], [4.374, 9.788, 15.99], [3.284, 5.676, 17.476], [9.548, 1.581, 19.931], [9.969, 6.822, 12.867], [9.223, 5.363, 16.289], [2.597, 6.541, 15.498], [1.709, 4.436, 15.805], [9.251, 3.45, 14.927], [8.317, 3.261, 19.222], [0.666, 6.993, 17.574], [1.454, 10.4, 14.22], [5.949, 1.848, 19.809], [8.32, 0.503, 12.384], [2.458, 8.111, 12.442]]}, "structure_after_r2SCAN": {"cell_angstrom": [10.5, 10.5, 29.0], "elements": "O O O O Si O O Si Si Si O O Si O O O O Si Si O O O O O Si Si O Si O O O O O Si Si Si O Si Si Si Si O O O O O O Si O O O O O O O O O O Si Si Si O O Si O O Si O O O Si O O O Hf O O Hf O O O Hf O O Hf O Hf Hf O O O O Hf Hf Hf O O O Hf Hf O O O O O O O Hf Hf Hf Hf O O Hf Hf O O O O Hf O O Hf Hf O Hf O Hf O O O Hf O O O O O O Hf O O O O O O O Gd O Gd O O O Gd Gd O O Gd O Gd O Li Li", "tags": "010010111110011101101110100110101000000001110010011010100001000001101110212112121222212221121112211222222211111112221111121121121212121222221211111111111111111111", "positions_angstrom": [[6.782, 2.084, 7.639], [5.758, 10.208, 12.115], [2.41, 1.189, 8.436], [6.141, 0.869, 5.399], [0.93, 6.011, 12.384], [6.708, 7.78, 6.667], [0.772, 9.287, 12.414], [10.473, 2.041, 11.037], [10.339, 5.008, 9.909], [9.892, 8.456, 12.29], [3.45, 3.822, 13.024], [4.824, 8.987, 5.52], [7.979, 6.825, 7.085], [5.339, 2.363, 12.062], [4.713, 6.257, 9.85], [0.954, 5.852, 10.743], [10.348, 5.186, 8.321], [2.417, 0.476, 9.884], [8.46, 7.168, 10.005], [9.706, 1.882, 8.041], [1.371, 1.261, 10.836], [9.445, 8.237, 10.711], [8.904, 5.631, 10.32], [5.014, 4.557, 7.836], [5.22, 0.966, 11.275], [10.426, 5.354, 6.705], [1.465, 5.712, 6.253], [10.593, 3.28, 13.739], [2.106, 9.416, 9.512], [2.702, 5.34, 8.531], [10.437, 3.44, 10.275], [10.083, 3.88, 6.149], [10.148, 2.155, 12.599], [9.359, 0.531, 8.876], [7.016, 2.098, 6.026], [4.957, 0.007, 6.127], [5.346, 5.989, 5.577], [6.513, 0.741, 8.496], [1.21, 9.049, 8.159], [5.143, 7.518, 6.187], [9.977, 2.309, 6.495], [6.981, 7.196, 10.632], [6.111, 9.043, 14.388], [5.006, 7.683, 12.125], [9.336, 6.486, 6.21], [7.905, 10.429, 8.514], [3.755, 0.564, 10.742], [2.366, 6.455, 7.404], [0.948, 1.643, 6.16], [8.619, 9.174, 12.959], [6.177, 1.14, 9.994], [7.331, 5.355, 7.275], [3.657, 9.3, 13.602], [8.602, 1.874, 5.686], [4.02, 3.785, 10.321], [1.222, 7.476, 7.949], [6.362, 3.542, 5.626], [3.753, 7.246, 7.05], [2.174, 0.802, 6.84], [5.614, 6.529, 11.175], [5.979, 4.816, 6.556], [10.334, 9.829, 8.434], [5.356, 10.391, 7.725], [4.13, 4.898, 9.152], [1.809, 9.721, 6.812], [2.23, 6.707, 12.964], [4.58, 3.813, 11.903], [3.577, 0.885, 6.019], [9.346, 0.996, 10.44], [5.646, 5.074, 11.933], [5.163, 8.994, 13.075], [8.545, 7.534, 8.405], [8.127, 6.35, 21.383], [7.993, 2.493, 17.253], [2.875, 7.469, 21.68], [10.852, 10.218, 18.137], [2.495, 10.228, 19.269], [9.877, 2.217, 21.681], [10.254, 4.978, 17.748], [8.125, 8.876, 21.191], [4.838, 6.492, 14.859], [4.625, 4.885, 22.78], [4.617, 3.629, 21.197], [6.376, 8.842, 23.143], [2.875, 2.22, 21.681], [7.79, 1.076, 13.742], [6.378, 7.468, 21.675], [4.625, 10.134, 22.778], [2.878, 6.035, 23.21], [9.772, 7.889, 19.546], [6.576, 0.598, 15.975], [1.122, 8.875, 21.194], [7.9, 8.683, 19.162], [3.234, 3.212, 14.964], [4.513, 3.32, 18.901], [6.379, 6.033, 23.204], [1.124, 3.626, 21.199], [7.433, 5.158, 16.146], [6.945, 0.955, 17.941], [6.377, 2.218, 21.68], [9.876, 3.59, 23.152], [2.873, 8.842, 23.149], [6.376, 0.782, 23.206], [2.877, 0.784, 23.208], [4.625, 1.103, 21.388], [8.125, 3.626, 21.196], [10.001, 10.57, 15.088], [1.201, 8.574, 19.092], [5.423, 5.201, 16.162], [1.835, 4.71, 17.57], [4.466, 9.974, 19.296], [2.962, 2.222, 19.627], [5.349, 3.602, 14.963], [1.126, 10.131, 22.778], [8.126, 10.13, 22.777], [9.877, 0.78, 23.208], [1.871, 9.279, 15.546], [4.62, 8.712, 17.824], [6.394, 7.418, 19.514], [8.012, 9.934, 14.746], [6.559, 10.174, 19.514], [8.127, 1.101, 21.39], [10.527, 9.191, 16.415], [4.463, 6.584, 18.826], [9.875, 8.839, 23.146], [1.18, 1.461, 18.928], [3.822, 3.651, 16.945], [8.128, 4.884, 22.776], [9.123, 8.027, 15.612], [9.875, 6.033, 23.206], [4.842, 0.965, 17.934], [1.127, 4.882, 22.783], [1.401, 2.767, 17.528], [6.375, 3.593, 23.148], [2.894, 7.597, 19.632], [1.127, 1.099, 21.388], [1.128, 6.348, 21.39], [2.875, 3.593, 23.153], [9.878, 7.467, 21.676], [4.617, 8.878, 21.194], [3.186, 4.921, 19.178], [4.625, 6.352, 21.389], [8.241, 9.798, 17.55], [1.3, 2.512, 14.469], [5.703, 4.99, 18.345], [3.447, 1.267, 14.988], [7.391, 2.733, 15.096], [0.629, 4.534, 12.906], [4.547, 10.127, 15.887], [3.661, 6.275, 17.088], [9.916, 2.223, 19.564], [10.129, 6.92, 12.87], [9.453, 5.802, 15.835], [2.8, 7.093, 15.128], [1.866, 4.993, 15.578], [9.369, 3.784, 14.637], [8.524, 3.849, 18.839], [1.002, 7.588, 17.355], [1.542, 10.765, 13.974], [6.385, 2.48, 19.454], [8.126, 0.347, 12.073], [2.526, 8.374, 12.188]]}, "run_times": ["melt and quench of 2 cells with the learned potential PET-MAD, 64 runs (162 atoms): 2,185 to 7,418 s each on 4 vCPUs (AMD EPYC, Intel Xeon).", "r²SCAN relaxation in VASP, 126 runs (162 atoms): 1,263 to 5,955 s each on 16 vCPUs (AMD EPYC, Intel Xeon).", "HSE06 single point in VASP, 4 runs (162 atoms): 1,555 to 2,656 s each on 16 vCPUs (AMD EPYC)."]}